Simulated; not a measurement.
{"formula": "Ni2Cu", "space_group": "Immm", "property": "optical response and colour of a metal", "method": {"name": "r²SCAN", "program": "dft", "known_error": "In our tests on 21 metals, its reflectance near 633 nm missed the measured one by 4 percentage points in the median, but by 19 to 28 in copper, TiN and AuAl₂, and in an earlier test by 38 in VN."}, "notes": ["The spectrum is that of independent particles, without local fields or spin–orbit coupling. The free electrons' damping isn't calculated, but taken as 0.1 eV. The transitions between bands are smeared by 0.1 eV, and their lifetimes, which would smooth peaks and dips, are left out.", "A reflectance is a flat surface's at normal incidence, and the colour is that of its mirror reflection in daylight. They and ε are means over polarisations. The film is free-standing and has that mean ε, and the sunlight is AM1.5G. The sphere is far smaller than the wavelength, and a value for a range is a mean over photon energy.", "r²SCAN puts the filled d bands of Cu too high, so any transitions from them begin too low, in a true metal by some tenths of an eV. These are the figures of the magnetic order that is given, and can change much with that order. The plasma energy and colour can be far off if the moments are false.", "The lowest plasmon is taken as the first energy at which ε₁ rises through zero with an ε₂ under 2, or under 5 if that zero is sharp. The strongest peak of energy loss can lie far higher.", "The remaining notes are on the crystal's structure and ground state.", "r²SCAN can give a metal moments that are too large, or that the real one lacks, and can choose the wrong order."], "caution": "The crystal's structure or ground state is in some doubt; see the notes after the results.", "structure": {"cell": {"a": 2.484, "b": 3.497, "c": 7.458}, "sites": [["Ni", "4i", 0, 0, 0.3312], ["Cu", "2a", 0, 0, 0]], "relaxed_in": "r²SCAN", "starting_structure": "a calculated one from the Alexandria database"}, "values": {"unscreened_plasma_energy_of_free_electrons_eV": 6.4, "least_unscreened_plasma_energy_over_polarisations_eV": 6.23, "polarisation_of_plasmon_and_onset": "none, as they are those of the mean ε", "lowest_plasmon_eV": 4.92, "interband_onset_eV": null, "width_of_clear_window_above_plasmon_eV": 0.0, "reflectance_percent": {"450 nm": 62, "550 nm": 66, "633 nm": 70, "650 nm": 70}, "permittivity_at_633_nm": {"ε1": -14, "ε2": 20}, "interband_ε2": {"0.5 eV": 62, "0.75 eV": 42, "1 eV": 33, "1.25 eV": 31, "1.5 eV": 27, "2 eV": 18, "3 eV": 9.9, "5 eV": 4.1}, "plasmonic_quality_−ε1/ε2_at_633_nm": 0.71, "colour_CIELAB": {"L*": 85, "a*": 1, "b*": 4, "C*": 4}, "sunlight_absorbed_by_an_opaque_piece_percent": 29, "daylight_through_a_10_nm_film_percent": 24, "width_of_hyperbolic_range_eV": 0.0, "absorption_of_a_small_sphere_in_water_um2_per_um3": {"400 to 700 nm": 17, "700 to 1350 nm": 3.7}, "mean_interband_ε2_from_800_to_2500_nm": 36}, "ground_state": {"method": "r²SCAN", "program": "dft", "energy_above_hull_meV_per_atom": 60, "magnetic_order": "ferromagnetic"}, "notes_on_the_results": {"notes": ["The free electrons' plasma energy is 6.40 eV (6.6 along a, 6.4 along b and 6.2 along c). With the transitions between bands, the lowest plasmon lies at 4.92 eV, where the mean ε₁ rises through zero and ε₂, with the free electrons' part, is 3.8. With such a loss a zero counts only if its width is under a fifth of its energy, and this one's width is 0.84 eV. By axis, the lowest plasmons are: 4.94 eV along a, 4.92 eV along b and 4.92 eV along c.", "Up to 8 eV, the mean ε₂ of the transitions between bands has a local peak of 8.3 at 5.8 eV. It is already over 1 at 0.3 eV, the lowest energy that is looked at, so no onset is given. It is over 1 at the plasmon, so no clear window, in which it would stay under 1, opens there.", "At 633 nm, depending on the polarisation, it reflects 70% along a, 67% along b and 71% along c, a contrast of 4 points.", "Between 0.5 and 5 eV, a small sphere of it in water absorbs with its most prominent peak at 4.62 eV, where its cross-section for each volume is 102 μm² per μm³ and ε is −2.1 + 4.4i for the polarisation that absorbs most. The sphere's plasmon needs ε₁ near −3.5 and a small ε₂.", "From 5.31 eV to 5.41 eV, ε₁ is negative for one polarisation and positive for another, and that is the widest of several such stretches. But to count as hyperbolic it has to be larger in size than ε₂ in both, and no such range is 0.05 eV wide. Within that stretch it comes nearest at 5.36 eV, where ε is −0.13 + 6.0i along a, 0.49 + 6.0i along b and 0.56 + 6.1i along c.", "The remaining notes are on the crystal's structure and ground state.", "Another structure of this formula, one from Alexandria in space group P-3m1, lies 23 meV per atom below the crystal."]}, "run_times": {"this_property": ["r²SCAN single point with independent-particle optics (3 atoms, 7,680 k-points, 3,840-point k-mesh for the optics, 52 bands, k·p interpolation between the k-points, spin-polarised): 67 s on 16 vCPUs (Intel Xeon)."]}}